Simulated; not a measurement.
{"formula": "NiCuIn3", "space_group": "Imma", "property": "relaxed structure and formation energy", "method": {"name": "r²SCAN", "program": "dft", "known_error": "On alloys and other crystals with few anions or none in our tests, it missed measured formation enthalpies by 0.05 eV per atom and volumes by 1.5% on average. Its competing phases and elements may have used any of our builds. Put on one zero, their energies agreed within 0.13 meV per atom in nine of ten, but about one magnetic run in fifty ended in another state."}, "notes": ["A learned potential took the relaxation's first steps, and DFT finished it. No distortion of lower symmetry was looked for, except any that an order of spins or orbitals brings, so the crystal may be unstable against one.", "The hull is built from a list of measured and predicted phases of these elements, in the same method. Most of those were relaxed by a learned potential and then loosely by DFT, which in a few left the potential's cell as it was.", "In our tests the cohesive energies of 22 transition metals missed by 0.4 eV per atom on average, and a compound carries its elements' errors in proportion.", "The states at the Fermi level are averaged over about 0.1 eV.", "A label such as Ni1 counts that element's sites, in the structure's order.", "The formation energy is relative to ferromagnetic fcc Ni, fcc Cu and tetragonal In.", "Our list of phases has no other structure of this formula, so none was compared."], "structure": {"cell": {"a": 4.402, "b": 12.704, "c": 13.139}, "sites": [["Ni", "4e", 0, 0.25, 0.0004], ["Ni", "4e", 0, 0.25, 0.3503], ["Cu", "8h", 0, 0.002, 0.6766], ["In", "8h", 0, 0.1213, 0.5052], ["In", "8h", 0, 0.1311, 0.1645], ["In", "8h", 0, 0.1332, 0.8365]], "relaxed_in": "r²SCAN", "before_relaxation": {"source": "a calculated one from the Alexandria database", "space_group": "Imma", "cell": {"a": 4.417, "b": 12.961, "c": 13.389}, "sites": [["Ni", "4e", 0, 0.25, 0.001], ["Ni", "4e", 0, 0.25, 0.3528], ["Cu", "8h", 0, 0.0022, 0.6774], ["In", "8h", 0, 0.1201, 0.5055], ["In", "8h", 0, 0.1313, 0.1648], ["In", "8h", 0, 0.1345, 0.8364]]}}, "values": {"formation_energy_eV_per_atom": -0.087, "energy_above_hull_meV_per_atom": 60, "cohesive_energy_eV_per_atom": 3.24, "band_gap_eV": 0.0, "states_at_fermi_level_per_eV_per_atom": 0.3, "unenhanced_sommerfeld_coefficient_mJ_per_K2_per_mol_of_atoms": 0.71, "density_g_per_cm3": 8.44, "volume_Å3_per_atom": 18.37, "magnetic_order": "none", "dimensions_of_bonding": 3, "is_polar": false, "nearest_neighbours_Å": {"Ni–In": 2.61, "Cu–In": 2.68}, "neighbours": {"Ni1": "8 In (2 at 2.61, 2 at 2.63 and 4 at 2.74 Å) and 2 Ni at 2.95 Å", "Ni2": "8 In (2 at 2.61, 4 at 2.68 and 2 at 2.87 Å) and 2 Ni at 2.95 Å", "Cu": "8 In at 2.68 to 2.86 Å and 2 Cu at 2.93 Å", "In1": "3 Ni (1 at 2.61 and 2 at 2.74 Å), 2 Cu at 2.71 and 2.86 Å and 6 In at 3.03 to 3.27 Å", "In2": "4 Ni (1 at 2.63, 2 at 2.68 and 1 at 2.87 Å), 3 Cu (1 at 2.69 and 2 at 2.78 Å) and 6 In (1 at 3.02, 4 at 3.14 and 1 at 3.36 Å)", "In3": "1 Ni at 2.61 Å, 3 Cu (1 at 2.68 and 2 at 2.77 Å) and 6 In at 2.97 to 3.36 Å"}, "shortest_distances_of_other_pairs_Å": {"Ni–Cu": 3.22}, "lowest_mixture_of_other_formulas": [{"formula": "Ni2In3", "space_group": "P-3m1", "share_of_atoms": 0.5, "formation_energy_eV_per_atom": -0.223, "structure_is_from": "the Materials Project"}, {"formula": "CuIn2", "space_group": "Fm-3m", "share_of_atoms": 0.3, "formation_energy_eV_per_atom": -0.078, "structure_is_by_analogy": true}, {"formula": "CuIn", "space_group": "P6/mmm", "share_of_atoms": 0.2, "formation_energy_eV_per_atom": -0.061, "structure_is_from": "Alexandria"}], "energy_above_that_mixture_meV_per_atom": 60}, "notes_on_the_results": {"notes": ["No lower state came from starting with parallel or opposed spins."]}, "run_times": {"relaxation_and_ground_state": ["The learned potential PET-OMat, first guess at the structure, which DFT may not use (20 atoms): 11 s on 4 vCPUs (Intel Xeon).", "r²SCAN single point, 2 runs (20 atoms): 36 s (96 k-points, light settings) and 49 s (24 k-points, spin-polarised) on 4 vCPUs (Intel Xeon).", "r²SCAN single point, 9 runs: from 17 s (20 atoms, 96 k-points, spin-polarised, light settings) to 67 s (40 atoms, 48 k-points, spin-polarised, light settings) on 16 vCPUs (Intel Xeon), summing to 6.5 min.", "r²SCAN relaxation (20 atoms, 96 k-points, 5 steps): 33 s on 16 vCPUs (Intel Xeon).", "r²SCAN single point with band energies (20 atoms, 135 k-points, bands at 119 k-points): 75 s on 16 vCPUs (Intel Xeon).", "Together these used 2.3 vCPU-hours."]}}